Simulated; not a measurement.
{"formula": "GaAs", "space_group": "F-43m", "property": "point defect", "of": {"defect": "interstitial Mg"}, "method": {"name": "HSE06 supercell at one k-point, with the atoms relaxed from where r²SCAN left them after a search in PBEsol, and corrected for its size, with r²SCAN's changes of energy in a larger supercell of 128 atoms", "program": "VASP 6.6.1, with our DFT code for the band gap and the permittivities, and pydefect 0.10.1 for the correction", "known_error": "This sort of defect wasn't checked systematically, but donors' levels deeper than 0.1 eV were 0.3 eV from measured ones on average, and anion vacancies' 0.5 eV; those tests had no larger supercell and no relaxation in the hybrid. This method failed a later check on impurities of many sorts, though it would have passed without the cases in Ge. It missed 11 of 52 measured levels, and we allowed at most a fifth. With each missed one put at a band edge, it was off by 17% of the gap on average, and a guess of mid-gap by 24%. That leaves out 54 more, which it hadn't settled or hadn't been run for. Of the 33 in hosts other than Ge it missed 2, and was off by 9%, against that guess's 24%."}, "notes": ["Only its likeliest places were calculated, so a lower one may have been missed. Only the nearest neighbours are listed, so longer bonds may be left out.", "A shallow level's depth isn't the hybrid's own, since the model takes its mass and permittivity from the study in r²SCAN."], "structure": {"cell": {"a": 5.666}, "sites": [["Ga", "4a", 0, 0, 0], ["As", "4c", 0.25, 0.25, 0.25]], "relaxed_in": "r²SCAN", "starting_structure": "a measured one from the Crystallography Open Database"}, "values": {"host_band_gap_eV": 1.35, "stable_charges": [2, 1, 0], "transition_levels": [{"charges": "+2/+1", "above_valence_band_eV": 1.33, "below_conduction_band_eV": 0.02, "kind": "shallow donor"}, {"charges": "+1/0", "above_valence_band_eV": 1.35, "below_conduction_band_eV": 0.0, "kind": "shallow donor"}]}, "ground_state": {"method": "r²SCAN", "program": "our DFT code", "energy_above_hull_meV_per_atom": 0, "magnetic_order": "none"}, "notes_on_the_results": {"notes": ["Charges from +2 to −2 were calculated, in a supercell of 54 atoms whose images lie 12.0 Å apart. There, at one mean-value k-point, away from Γ, VASP relaxed 15 defect structures with PBEsol, and then, with r²SCAN, the best at each charge that the defect held. A relaxation stops, often at its first step in the second functional, once it is predicted to gain under 4 meV more in the first or 8 meV in the second, and that gain is counted. One that runs out of steps may have up to 50 meV left. The size correction (after Kumagai and Oba) uses a static permittivity of 13.6.", "VASP then relaxed the perfect cell and six of the defect's structures in HSE06, on the same lattice. The perfect cell's atoms hardly moved. The valence-band top is the perfect cell's highest level, moved by r²SCAN's step from its k-point to the true top, and the gap of 1.4 eV is HSE06's by our DFT code.", "With r²SCAN, VASP also relaxed the states that are stable or nearly so in a larger supercell, of 128 atoms whose images lie 16.0 Å apart, and corrected them likewise. That changed their energies by −0.02 eV at +2. HSE06 wasn't run in that cell, and its energies at those charges are given the same changes.", "As the Fermi level rises through the gap, the defect's charge goes from +2 to +1, then 0. (+2/+1) is shallow: no deeper state of its electron was found, and a hydrogen-like model with a calculated band mass of 0.072 free-electron masses binds it by roughly 0.021 eV. (+1/0) is shallow: no deeper state of its electron was found, and a hydrogen-like model with a calculated band mass of 0.072 free-electron masses binds it by under 0.01 eV. No negative state was found to be stable in the gap.", "Counting from the valence-band top, the study from r²SCAN's energies, in the same gap, has (+2/+1) shallow, about 0.021 eV from the conduction-band bottom by a hydrogen-like model; (+1/0) shallow, under 0.01 eV from the conduction-band bottom by a hydrogen-like model.", "At a charge of +2, it has 4 As at 2.53 Å and 6 Ga at 2.94 Å.", "The defect's own relaxation in HSE06 gained 0.01 eV at +2, 0.01 eV at +1, 0.00 eV at 0, 0.01 eV at −1 and 0.01 eV at −2.", "The functionals r²SCAN, HSE06 and DD-RSH-CAM agree that this defect can turn positive (a donor level), and that it is stable at a charge of +2, +1 and 0. A level counts here however deep it is, and needn't dope the crystal. Of the levels that can be compared, (+2/+1) differs most: r²SCAN, HSE06 and DD-RSH-CAM make it shallow by the same hydrogen-like model, and differ by under 1% of the gap. These results aren't independent: each hybrid starts from r²SCAN's structures and spins and tries no other charge, and r²SCAN takes HSE06's band edges.", "Across a series of dopants between the atoms in this crystal, r²SCAN, HSE06 and DD-RSH-CAM mostly agree on the trend of the levels that all three give as values. Among 16 dopants, 66 pairs of those levels have the same charges and lie at least 5% of the gap apart in some functional, and all three put 65 of these pairs in the same order. That leaves out any level that one of them doesn't settle, on which they may agree less. On whether a dopant can turn positive, negative, both or neither anywhere in the gap, they agree for 18 of the 18 whose stable charges all three give.", "The remaining notes are on the crystal's structure and ground state.", "At its size, the gap in r²SCAN is typically 20 to 40% too narrow, by our tests, and can be under half the real one."]}, "run_times": {"this_property": ["Our DFT code, r²SCAN single point (2 atoms, 6×6×6 k-mesh): 3 s on 4 vCPUs (AMD EPYC).", "Our DFT code, HSE06 single point with band energies (2 atoms, 7×7×7 k-mesh, bands at 1 k-point): 8 s on 16 vCPUs (AMD EPYC).", "Our DFT code, r²SCAN single point with band energies (2 atoms, 7×7×7 k-mesh, bands at 4 k-points): 4 s on 4 vCPUs (AMD EPYC).", "Our DFT code, r²SCAN DFPT Γ-point phonons, permittivity and Born charges with their ground state (2 atoms, 8×8×8 k-mesh, further k-points of its own for the field's response): 16 s on 4 vCPUs (Intel Xeon).", "pydefect, finite-size charge corrections, 21 runs: 2 to 4 s each on 4 vCPUs, summing to 53 s.", "Its runs, timed or not, include those on the perfect crystal, and the semilocal search for the defect's structures."]}}